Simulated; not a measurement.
{"formula": "PbTe", "space_group": "Fm-3m", "property": "point defect", "of": {"defect": "F on Te's site"}, "method": {"name": "DD-RSH-CAM supercell at one k-point, with the atoms held where r²SCAN+rVV10 left them after a search in PBEsol, and corrected for its size", "program": "VASP 6.6.1, with our DFT code for the band gap and the permittivities, our DFT code for the step to the valence-band top, and pydefect 0.10.1 for the correction", "known_error": "Seventeen donors' levels were 0.19 eV from measured ones on average, but the six deeper than 0.1 eV were 0.4 off and the worst 1.7. Any check of this hybrid's levels against measurement, here or in the notes, used r²SCAN's step from the supercell's highest filled level to the valence-band top. None was repeated with the hybrid's own step, which is used here. That step is calculated in our DFT code, and is taken to be the same in VASP."}, "notes": ["Charges from +1 to −1 were calculated, in a supercell of 54 atoms whose images lie 13.8 Å apart. There, at one mean-value k-point, away from Γ, VASP relaxed ten defect structures with PBEsol, and then, with r²SCAN+rVV10, the best at each charge that the defect held. A relaxation stops, often at its first step in the second functional, once it is predicted to gain under 4 meV more in the first or 8 meV in the second, and that gain is counted. One that runs out of steps may have up to 50 meV left. The size correction (after Kumagai and Oba) uses a static permittivity of over 200.", "Only the nearest neighbours are listed, so longer bonds may be left out.", "The remaining notes are on the crystal's structure and ground state.", "The ground state's two gaps alone don't show whether spin–orbit coupling has inverted the bands.", "Without spin–orbit coupling, the gap in r²SCAN+rVV10 of a compound of Pb, Bi or Po can be far wider than the real one, as it is in PbTe and Bi₂Te₃.", "With spin–orbit coupling a gap in r²SCAN+rVV10 is usually too narrow, unless the bands are inverted, so it needn't be nearer the real one than the gap without."], "caution": "Some of these results are doubtful; see the notes after them.", "values": {"host_band_gap_eV": 0.93, "stable_charges": [1, -1], "transition_levels": [{"charges": "+1/-1", "above_valence_band_eV": 0.82, "below_conduction_band_eV": 0.11}]}, "structure": {"cell": {"a": 6.491}, "sites": [["Pb", "4a", 0, 0, 0], ["Te", "4b", 0.5, 0.5, 0.5]], "relaxed_in": "r²SCAN+rVV10", "starting_structure": "a calculated one from the Materials Project"}, "ground_state": {"method": "r²SCAN+rVV10", "program": "our DFT code", "energy_above_hull_meV_per_atom": 0, "magnetic_order": "none"}, "notes_on_the_results": {"notes": ["VASP then ran DD-RSH-CAM on two of the defect's structures and on the perfect cell, with the atoms held. Those are the states that were stable in r²SCAN or might become so, and the hybrid hasn't tested any other charge. The valence-band top is the perfect cell's highest level, moved by DD-RSH-CAM's own step from its k-point to the true top, and the gap of 0.9 eV is DD-RSH-CAM's by our DFT code. These values leave out spin–orbit coupling, which narrows the ground state's gap by 0.93 eV. The step from the perfect cell's highest filled level to the valence-band top is 0.34 eV, by two DD-RSH-CAM runs in our DFT code on r²SCAN+rVV10's structures: the perfect supercell at its one k-point, and the crystal's own cell on a k-mesh. Having only one k-point shifts that level, usually downwards through the exact exchange, and counting the step from it cancels that error. DD-RSH-CAM's share of exact exchange falls from 100% at short range to 4% at long range, which is the inverse of the crystal's electronic permittivity, and is half way between at 0.4 Å.", "As the Fermi level rises through the gap, the defect's charge goes from +1 to −1. (+1/−1) lies 0.82 eV above the valence-band top and 0.11 eV below the conduction-band bottom. It takes more than one electron at once (negative U), and there the charge 0 lies 0.11 eV higher by a hydrogen-like estimate.", "Counting from the valence-band top, the study from r²SCAN+rVV10's energies, in HSE06's gap of 1.1 eV, has (+1/−1) at 0.91 eV. That puts (+1/−1) 0.23 eV below HSE06's conduction-band bottom.", "At a charge of +1, it has 3 Pb at 2.42 to 2.85 Å, where Te had 6 Pb at 3.25 Å (of which 3 Pb are now 4.19 to 4.26 Å away), and lies 1.1 Å off the site. At a charge of −1, it has 3 Pb at 2.45 to 2.57 Å, where Te had 6 Pb at 3.25 Å (of which 3 Pb are now 3.82 to 4.05 Å away), and lies 1.3 Å off the site, and one Pb atom has moved 0.9 Å towards the defect's site.", "The level (+1/−1) lies so near the conduction-band bottom that the charge −1 may not be stable.", "The remaining notes are on the crystal's structure and ground state.", "The crystal's relaxation moved far from the starting structure.", "The crystal's relaxation began in space group Pnma with 8 atoms in the primitive cell, and ended within 0.03 Å of the higher symmetry of space group Fm-3m."]}, "run_times": {"this_property": ["Our DFT code, r²SCAN DFPT permittivity and Born charges with their ground state (2 atoms, 7×7×7 k-mesh, 11×11×11 k-mesh for the density and further k-points of its own for the field's response): 34 s on 4 vCPUs (AMD EPYC).", "Our DFT code, RPA@r²SCAN dielectric matrix at one q-point with its ground state (2 atoms, 2×2×2 k-mesh, 614 empty bands, 150 eV screening cutoff): 3 s on 4 vCPUs (AMD EPYC).", "Our DFT code, DD-RSH-CAM single point (2 atoms, 6×6×6 k-mesh): 8 s on 16 vCPUs (AMD EPYC).", "Our DFT code, DD-RSH-CAM's screened stand-in single point with band energies (2 atoms, 6×6×6 k-mesh, bands at 1 k-point): 15 s on 16 vCPUs (AMD EPYC).", "Our DFT code, r²SCAN single point, 2 runs (2 atoms): 3 s (8×8×8 k-mesh) and 6 s (5×5×5 k-mesh) on 4 vCPUs (Intel Xeon).", "Our DFT code, r²SCAN single point with band energies, 3 runs (2 atoms): from 3 s (5×5×5 k-mesh, bands at 47 k-points) to 6 s (5×5×5 k-mesh, bands at 13 k-points) on 4 vCPUs, summing to 13 s.", "Our DFT code, HSE06 single point with band energies (2 atoms, 6×6×6 k-mesh, bands at 1 k-point): 8 s on 16 vCPUs (AMD EPYC).", "Our DFT code, r²SCAN DFPT Γ-point phonons, permittivity and Born charges with their ground state (2 atoms, 7×7×7 k-mesh, 11×11×11 k-mesh for the density and further k-points of its own for the field's response): 46 s on 4 vCPUs (AMD EPYC).", "Our DFT code, r²SCAN DFPT Γ-point phonons with their ground state (2 atoms, 11×11×11 k-mesh): 12 s on 4 vCPUs (AMD EPYC).", "pydefect, finite-size charge corrections, 11 runs: 2 to 3 s each on 4 vCPUs (AMD EPYC), summing to 28 s.", "Our DFT code, DD-RSH-CAM single point of the perfect supercell for the step to the valence-band top (54 atoms, 1 k-point): 24 s on 16 vCPUs (Intel Xeon).", "Our DFT code, DD-RSH-CAM single point with band edges for the step to the valence-band top (2 atoms, 392 k-points): 7 s on 16 vCPUs (Intel Xeon).", "Its runs, timed or not, include those on the perfect crystal, and the semilocal search for the defect's structures."]}}